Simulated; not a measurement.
{"formula": "MnInAlS4", "space_group": "I-4", "property": "infrared spectrum", "method": {"name": "r²SCAN, from the harmonic vibrations at Γ and the Born charges, with those charges from Berry phases, and with the electronic permittivity in HSE06", "program": "dft", "known_error": "In our tests of r²SCAN on 200 measured infrared and Raman lines of 41 crystals, half of the frequencies were within 1.6% and nine in ten within 7%, soft ones worst, but no intensity was compared with a measurement; none of those tests was on a magnet."}, "notes": ["In our tests HSE06's electronic permittivity was 5% below the measured one in MnO, and 7 to 25% below PBEsol+U's in four oxides.", "By symmetry, the optical modes are 3A, seen in Raman spectra alone; and 5B + 5E, seen in both Raman and infrared spectra.", "Only a few kinds of bond are examined in naming a mode's motion, so it may also stretch others.", "The magnetic order has less symmetry than the atoms, and the modes are averaged over its domains, so any splitting that it causes is left out.", "The lines are at their harmonic, transverse frequencies. Stability away from Γ wasn't calculated. Intensities are areas, averaged over directions and for a mole of the formula as it's written. A relative one has the largest as 100, and is null where symmetry forbids the line. Brackets give the direction of the field that is absorbed. Only the main shares of the kinetic energy are given.", "The remaining notes are on the crystal's structure and ground state.", "r²SCAN can choose the wrong magnetic order, or give one to a crystal that really has none."], "caution": "The crystal's structure or ground state is in some doubt; see the notes after the results.", "values": {"infrared_active_lines": 10, "strongest_line_cm-1": 416, "its_intensity_km_per_mol": 980, "total_intensity_km_per_mol": 2477, "highest_polar_longitudinal_frequency_cm-1": 464, "lines": [{"frequency_cm-1": 92, "symmetry": "E (⊥ c)", "relative_intensity": 0, "raman_active": true, "kinetic_energy": "Mn 38%, In 32%, S 29%"}, {"frequency_cm-1": 119, "symmetry": "B (∥ c)", "relative_intensity": 3, "raman_active": true, "kinetic_energy": "Mn 42%, In 31%, S 24%"}, {"frequency_cm-1": 144, "symmetry": "B (∥ c)", "relative_intensity": 9, "raman_active": true, "kinetic_energy": "S 48%, In 18%, Al 17%"}, {"frequency_cm-1": 149, "symmetry": "E (⊥ c)", "relative_intensity": 3, "raman_active": true, "kinetic_energy": "S 61%, Al 22%"}, {"frequency_cm-1": 207, "symmetry": "A", "relative_intensity": null, "raman_active": true, "kinetic_energy": "S 100%"}, {"frequency_cm-1": 261, "symmetry": "E (⊥ c)", "relative_intensity": 40, "raman_active": true, "kinetic_energy": "S 51%, Mn 41%"}, {"frequency_cm-1": 293, "symmetry": "B (∥ c)", "relative_intensity": 1, "raman_active": true, "kinetic_energy": "S 65%, Mn 18%"}, {"frequency_cm-1": 298, "symmetry": "A", "relative_intensity": null, "raman_active": true, "kinetic_energy": "S 100%"}, {"frequency_cm-1": 310, "symmetry": "E (⊥ c)", "relative_intensity": 29, "raman_active": true, "kinetic_energy": "S 81%"}, {"frequency_cm-1": 316, "symmetry": "B (∥ c)", "relative_intensity": 26, "raman_active": true, "kinetic_energy": "S 86%"}, {"frequency_cm-1": 347, "symmetry": "A", "relative_intensity": null, "raman_active": true, "kinetic_energy": "S 100%"}, {"frequency_cm-1": 416, "symmetry": "E (⊥ c)", "relative_intensity": 100, "raman_active": true, "kinetic_energy": "Al 61%, S 39%", "motion": "stretches Al–S"}, {"frequency_cm-1": 430, "symmetry": "B (∥ c)", "relative_intensity": 40, "raman_active": true, "kinetic_energy": "Al 62%, S 38%", "motion": "stretches Al–S"}]}, "structure": {"cell": {"a": 5.441, "c": 10.973}, "sites": [["Mn", "2a", 0, 0, 0], ["In", "2c", 0, 0.5, 0.25], ["Al", "2b", 0, 0, 0.5], ["S", "8g", 0.223, 0.2518, 0.6218]], "relaxed_in": "r²SCAN", "starting_structure": "a calculated one, made by putting other elements into a structure from the Materials Project or the Crystallography Open Database and relaxing it with the learned potential PET-OMat"}, "ground_state": {"method": "r²SCAN", "program": "dft", "energy_above_hull_meV_per_atom": 24, "magnetic_order": "antiferromagnetic"}, "notes_on_the_results": {"notes": ["The Born charges, as means over directions and each element's atoms, are 1.86 for Mn, 2.84 for In, 2.57 for Al and −1.82 for S. A line's dipole needn't follow from the mean Born charges, since their principal values run from −2.38 to −1.07 for S.", "The remaining notes are on the crystal's structure and ground state.", "Without a U, the gap in r²SCAN of a compound with moments on an open d shell can be several times too narrow."]}, "run_times": {"this_property": ["r²SCAN finite-difference Γ-point phonons with their ground state (14 atoms, 60 k-points, spin-polarised): 5.8 min on 16 vCPUs (AMD EPYC).", "r²SCAN single point with Berry-phase polarisation, 43 runs (14 atoms, 90 k-points, spin-polarised): 21 s to 2.2 min each on 4 vCPUs, summing to 44 min.", "HSE06 single point (14 atoms, 18 k-points, spin-polarised): 27 s on 16 vCPUs (AMD EPYC).", "HSE06 DFPT permittivity and Born charges with their ground state (14 atoms, 18 k-points, further k-points of its own for the field's response, spin-polarised): 4.1 min on 32 vCPUs (Intel Xeon).", "Together these used 6.8 vCPU-hours."]}}